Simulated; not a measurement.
{"formula": "Nb2Fe3Ge", "space_group": "P6_3/mmc", "property": "magnetocrystalline anisotropy and orbital moments", "method": {"name": "r²SCAN with spin–orbit coupling, in the projected form, by second variation, summed by tetrahedra, without the spins' canting", "program": "dft", "known_error": "On 20 ferromagnetic metals in our tests, given their measured structures and orders, it had the measured easy direction for 16 and the anisotropy constant within a factor of two for 10, but another order can reverse its sign. r²SCAN has no unique form for spins that can tilt. On 60 random magnets with small cells, in the DFT code but with smearing, older PAW data and coarser k-meshes, the spin–orbit part in its multicollinear form, which we trust less, differed from the projected form's by a median of 21%, and had the other sign for 6."}, "notes": ["The anisotropy is for 0 K, and includes the dipolar energy. We haven't tested the orbital moments against measurements.", "The remaining notes are on the crystal's structure and ground state.", "r²SCAN puts the magnetic metals Cr, Fe and Co too low in energy beside many of their compounds, so one that has been made can seem unstable, most of all where that element is among its competing phases.", "r²SCAN can give a metal moments that are too large, or that the real one lacks, and can choose the wrong order."], "structure": {"cell": {"a": 4.856, "c": 8.151}, "sites": [["Nb", "4f", "1/3", "2/3", 0.0634], ["Fe", "6h", 0.8286, 0.6572, 0.25], ["Ge", "2a", 0, 0, 0]], "relaxed_in": "r²SCAN", "starting_structure": "a calculated one from the Open Quantum Materials Database"}, "values": {"anisotropy_constant_MJ_per_m3": -0.051, "anisotropy_energy_meV_per_magnetic_atom": -0.0088, "easy_plane_at_right_angles_to": "c", "direction_is_clear_of_the_k_point_error": false, "orbital_moments_μB": {"spins along c": {"Nb": 0.004, "Fe": 0.05}, "spins along a": {"Nb": -0.005, "Fe": 0.055}}}, "ground_state": {"method": "r²SCAN", "program": "dft", "energy_above_hull_meV_per_atom": 19, "magnetic_order": "antiferromagnetic"}, "notes_on_the_results": {"notes": ["In the calculated order, spins are parallel out to 4.21 Å, and opposed in all of the Fe–Fe pairs at 4.32 Å and in none at 4.86 Å. The real crystal's pattern can be another.", "Spin–orbit coupling is added to the collinear state by second variation. In r²SCAN the spin moments within atomic spheres are Nb ±0.17, Fe ±2.45 μB.", "The spins come out lying in the plane at right angles to c. Along c they cost 0.0088 meV per magnetic atom more, so K = −0.051 MJ/m³, to within about 0.109 from the k-points and how they are summed. K is too near its error, so which direction is easier isn't settled.", "In meV per magnetic atom, the energy along a less that along c is made of +0.141 from spin–orbit coupling in second variation with smearing, −0.038 from removing the smearing and −0.112 from the dipolar fields between the atoms (without a sample's shape). Half the change in each element's spin–orbit energy is Nb +0.015, Fe +0.108, Ge +0.011. That splits what two elements cause together equally between them, and would add up to the first part if second order were exact.", "Orbital moments are means over a site's atoms, projected on orthogonalised (Löwdin) atomic orbitals, in second variation, and positive where parallel to the atom's spin.", "The dipolar part is summed over the spin density of the run without spin–orbit coupling. It leaves out each atom's field on itself, taking an atom to be all the points that lie nearest to it. With touching spheres as the atoms, it would be −0.110 meV per magnetic atom, in place of −0.112.", "In its projected form, r²SCAN sees the spin density only along the direction that is being tested, so a tilt of the spins away from that direction has no exchange field. Symmetry lets the spins cant when they lie along some of these directions. The projected form leaves out the energy of that canting, which can exceed the whole anisotropy, and reverse its sign.", "The finest k-mesh has 8,640 points. The directions' energies are summed on it by tetrahedra, which have no smearing but converge more slowly with the k-mesh. The density, the spin and orbital moments and the elements' shares have a Gaussian smearing of 0.1 eV. The PAW data and the cutoff, of 561 eV, are the defaults of the DFT code."]}, "run_times": {"this_property": ["r²SCAN single point (12 atoms, 320 k-points, spin-polarised): 28 s on 4 vCPUs (Intel Xeon).", "NumPy and SciPy, dipolar sum over the spin density: 5 s on 4 vCPUs (Intel Xeon).", "r²SCAN single point with force-theorem magnetic anisotropy, continued from the converged state, 2 runs (12 atoms, 320 k-points, spin-polarised): 5.0 min (2,560-point k-mesh for the non-self-consistent bands) and 12 min (8,640-point k-mesh for the non-self-consistent bands) on 4 vCPUs (Intel Xeon).", "Together these used 70 vCPU-minutes."]}}